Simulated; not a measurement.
{"title": "Electromigration barriers: the Ni vacancy on NiSi2(110)", "crystal": {"formula": "NiSi2", "structure": "fluorite", "space group": "Fm-3m (225)", "note": "Which defect holds an excess of Si is unsure. ", "r²SCAN conventional cell's edges in Å, and its angles": [5.386, 5.386, 5.386, 90.0, 90.0, 90.0]}, "face": "An ideal cut, bare and relaxed, with no search for a reconstruction or segregation. It has Ni and Si outermost.", "method": "Plane-wave PAW DFT, in a periodic slab of 90 atoms, 7.6 Å thick, with its lowest layers held, about 15 Å of vacuum and a dipole correction, at the perfect crystal's lattice at 0 K, with no spin–orbit coupling or zero-point energy. The learned potential PET-MAD proposed the starting structures, and gives none of the values. Structures and vibrations are r²SCAN's, without spin, with 0.25 eV of Gaussian smearing and k-points about 0.20 Å⁻¹ apart. Energies are single points on an interpolated mesh that is twice as fine, extrapolated from 0.15 eV of smearing to none, each with a search for lower electronic and magnetic states at 0.29 Å⁻¹. PBEsol and RPBE take those structures, scaled to their own volumes of the crystal. The smooth cutoff's middle is 480 eV in r²SCAN and 360 eV in the others.", "lab_check": "This method missed its lab check. The main method differed from 11 measured barriers of a metal's own adatom, on faces of Al, Cu, Ir, Rh and W, by 22% on average (9 too high), and gave no value for 1 more. Our limit for passing is 20%. Vacancies, formation energies and compounds' faces are unchecked.", "our_tests": "In r²SCAN, on pure metals, larger slabs moved 47 defects' easiest barriers on average by 5% of their mean size (0.29 eV at most, and 8 by over 10%), their formation energies by 10% (0.22 eV, and 22), and 39 activation energies by 4% (0.28 eV, and 7). Denser k-points moved barriers and activation energies by under 1% on average, and δD's prefactor by up to twofold. Compounds' faces weren't tested so. A search can miss a lower form or route. ", "about": "As this defect travels it carries 1 Ni atom the other way. A migration barrier is the highest saddle of the lowest route found on which the defect advances without end, over the lowest form that has the same atoms, which needn't lie on that route. How much it carries depends on its number too, so the activation energy adds its formation energy, with atoms taken from or given to the bulk. That is an effective energy at 300 °C, with the chemical potentials that the bulk's single defects set at the exact composition. δD is its number per area in equilibrium, with its vibrations' entropy, times its diffusion coefficient and an atom's volume, on a terrace with no steps or thermal expansion. Neither δD nor the activation energy is given where it forms for under 0.15 eV in this slab, since a face with so cheap a defect wouldn't stay as it was cut. Rates are from classical harmonic transition-state theory, with the forms in equilibrium with each other, and are poor for barriers under about 0.15 eV. All methods use r²SCAN's vibrations of all the free atoms, in which any mode under 0.7 THz counts as that, but for a saddle's unstable one. Diffusion is that of a walk on the listed hops. A hop with no prefactor of its own takes that of r²SCAN's limiting one, and a form with no vibrations of its own takes the entropy of r²SCAN's lowest. The walk's count of parallel paths can be threefold off. The temperatures stand for a working chip, an accelerated test and the hottest step in making its wiring, at zero pressure. The current's force isn't calculated here. Lengths are in Å, volumes in Å³, charges in e and moments in μB. Bader charges are rough, and are left out where the program found their basins unstable. In r²SCAN the Ni vacancy on (110) rests at 0 K as Si vacancy and Si on Ni's site, which is 0.17 eV lower, and its barrier counts from there.", "search": {"about": "The potential tried hops of near atoms of either element into an empty site, and of two in a chain where one alone fell back. The defect had to stay within about 5 Å across, with at most three further misplaced atoms or empty sites, and no deeper than 1.6 Å. It sought no saddle over 7 eV. r²SCAN screened the likely hops by single points, and refined the lowest routes by climbing-image elastic bands.", "on the potential": {"forms": 24, "elastic bands": 179}, "in r²SCAN": {"single points": 28, "relaxations": 4, "elastic bands": 3}}, "effective formation energy of its lowest form, eV": {"RPBE": 0.04}, "supercell": [[11.4256, 0.0, 0.0], [0.0, 10.7722, 0.0], [0.0, 0.0, 23.0]], "top layers of the clean face, in r²SCAN": {"Si": {"mean Bader charge": 0.24}, "Ni": {"mean Bader charge": -0.65}}, "forms, with energies over each method's lowest": [{"form": 1, "energy, eV": {"r²SCAN": 0.0, "PBEsol": 0.0, "RPBE": 0.0}, "in r²SCAN": {"parts": [{"part": "Si vacancy", "site's depth under the top": 0.0, "neighbours": {"Ni": "1 at 2.31, 1 at 2.61", "Si": "1 at 2.53, 2 at 2.66, 1 at 2.70, 1 at 2.91"}, "neighbours in the perfect cell": {"Ni": "3 at 2.38", "Si": "1 at 2.52, 2 at 2.68, 1 at 2.87"}, "neighbours' mean Bader charges": {"Ni": -0.73, "Si": 0.25}}, {"part": "Si on Ni's site", "site's depth under the top": 0.1, "neighbours": {"Si": "2 at 2.43, 1 at 2.47, 1 at 2.54, 1 at 2.57"}, "Bader charge": -0.05}], "the parts' distances from each other, from an antisite's lattice site": [2.38], "structure": {"elements, in order": "Si24Ni12Si36Ni17", "positions": [[1.9043, 1.3465, 6.5], [1.9043, 4.0396, 6.5], [0.0, 4.0396, 8.4043], [0.0, 1.3465, 8.4043], [1.9043, 6.7326, 6.5], [1.9043, 9.4257, 6.5], [0.0, 9.4257, 8.4043], [0.0, 6.7326, 8.4043], [5.7128, 1.3465, 6.5], [5.7128, 4.0396, 6.5], [3.8085, 4.0396, 8.4043], [3.8085, 1.3465, 8.4043], [5.7128, 6.7326, 6.5], [5.7128, 9.4257, 6.5], [3.8085, 9.4257, 8.4043], [3.8085, 6.7326, 8.4043], [9.5214, 1.3465, 6.5], [9.5214, 4.0396, 6.5], [7.6171, 4.0396, 8.4043], [7.6171, 1.3465, 8.4043], [9.5214, 6.7326, 6.5], [9.5214, 9.4257, 6.5], [7.6171, 9.4257, 8.4043], [7.6171, 6.7326, 8.4043], [0.0, 0.0, 6.5], [1.9043, 2.693, 8.4043], [0.0, 5.3861, 6.5], [1.9043, 8.0791, 8.4043], [3.8085, 0.0, 6.5], [5.7128, 2.693, 8.4043], [3.8085, 5.3861, 6.5], [5.7128, 8.0791, 8.4043], [7.6171, 0.0, 6.5], [9.5214, 2.693, 8.4043], [7.6171, 5.3861, 6.5], [9.5214, 8.0791, 8.4043], [1.9091, 1.3698, 10.3502], [1.8998, 4.0082, 10.3338], [-0.0058, 4.0356, 12.2938], [0.0329, 1.3184, 12.2707], [-0.0684, -0.1447, 14.2641], [1.9086, 4.1375, 14.0873], [1.8939, 6.7437, 10.3072], [1.9102, 9.4337, 10.2929], [-0.0296, 9.408, 12.164], [-0.0152, 6.7454, 12.2475], [1.8977, 6.8044, 14.1308], [2.1005, 9.3017, 14.215], [5.7028, 1.3588, 10.3004], [5.7111, 4.0447, 10.2846], [3.8183, 4.0329, 12.2654], [3.817, 1.3445, 12.3128], [5.7287, 1.4518, 14.1071], [5.7162, 3.9722, 14.1182], [5.7174, 6.7222, 10.2872], [5.7131, 9.4306, 10.2819], [3.8142, 9.424, 12.1975], [3.812, 6.7527, 12.2372], [5.7427, 6.8011, 14.1297], [5.8012, 9.2637, 14.1415], [9.5255, 1.3567, 10.3131], [9.5332, 4.0034, 10.3294], [7.6322, 4.02, 12.2456], [7.5946, 1.347, 12.2398], [9.3913, 1.5076, 14.2916], [9.5223, 4.0037, 14.1715], [9.5229, 6.7349, 10.2961], [9.511, 9.4214, 10.2942], [7.6008, 9.4335, 12.2187], [7.6043, 6.7207, 12.2338], [9.4846, 6.7879, 14.1538], [9.3636, 9.2396, 14.2417], [-0.0029, 0.0064, 10.2861], [1.9079, 2.6979, 12.234], [-0.0005, 5.375, 10.3228], [1.8881, 8.1094, 12.1512], [-0.0196, 5.4488, 14.0671], [3.8097, 0.0127, 10.2984], [5.7249, 2.7144, 12.1039], [3.9873, -0.1294, 14.0403], [3.7932, 5.385, 10.314], [5.7146, 8.0809, 12.1059], [3.8385, 5.4384, 14.0453], [7.6148, 0.0111, 10.2986], [9.5332, 2.639, 12.2013], [7.6171, -0.0096, 14.0638], [7.6347, 5.3718, 10.3059], [9.4898, 8.0828, 12.1426], [7.6069, 5.3753, 14.0414]]}}}, {"form": 2, "energy, eV": {"r²SCAN": 0.17, "PBEsol": 0.12, "RPBE": 0.2}, "in r²SCAN": {"parts": [{"part": "Ni vacancy", "site's depth under the top": 0.1}]}}, {"form": 3, "energy, eV": {"r²SCAN": 0.59, "PBEsol": 0.52, "RPBE": 0.48}, "in r²SCAN": {"parts": [{"part": "Si vacancy", "site's depth under the top": 0.0}, {"part": "Si on Ni's site", "site's depth under the top": 0.1}, {"part": "Si on Ni's site", "site's depth under the top": 0.1}, {"part": "Ni on Si's site", "site's depth under the top": 0.0}], "the parts' distances from each other, from an antisite's lattice site": [2.38, 2.38, 2.87, 3.81, 2.38, 2.38]}}, {"form": 4, "energy, eV": {"r²SCAN": 1.05, "PBEsol": 0.91, "RPBE": 0.87}, "in r²SCAN": {"parts": [{"part": "Si vacancy", "site's depth under the top": 0.0}, {"part": "Ni vacancy", "site's depth under the top": 0.1}, {"part": "Si on Ni's site", "site's depth under the top": 0.1}, {"part": "Ni adatom", "height over the top": -0.68, "straight beneath": "no atom", "neighbours": {"Si": "1 at 2.21, 1 at 2.29, 1 at 2.31, 1 at 2.39, 1 at 2.59", "Ni": "1 at 2.76"}}], "the parts' distances from each other, from an antisite's lattice site": [2.38, 2.38, 1.5, 3.81, 2.39, 1.62], "other atoms far off any site, with that distance": [["Si", 0.81], ["Si", 0.62]]}}], "hops, with energies likewise": [{"hop": 1, "from form": 1, "to form": 2, "moves": ["Si goes 2.64 Å, from Ni's site to Si's site"], "saddle, eV": {"r²SCAN": 0.92, "PBEsol": 0.79, "RPBE": 0.81}}, {"hop": 2, "from form": 4, "to form": 3, "moves": ["Si goes 2.01 Å, from Si's site to Ni's site", "Ni goes 1.21 Å, from off the sites to Si's site"], "saddle, eV": {"r²SCAN": 1.17, "PBEsol": 1.01, "RPBE": 0.98}}, {"hop": 3, "from form": 4, "to form": 1, "moves": ["Ni goes 2.57 Å, from off the sites to Ni's site"], "saddle, eV": {"r²SCAN": 1.47, "PBEsol": 1.31, "RPBE": 1.23}, "r²SCAN Vineyard prefactor from form 1, THz": 66.0}], "directions": {"along [-110]": {"the hops in one period of r²SCAN's route, each in some orientation and sense": [3, 1, 1, 3, 2, 2], "limiting hop": {"r²SCAN": 3, "PBEsol": 3, "RPBE": 3}, "migration barrier, eV": {"r²SCAN": 1.47, "PBEsol": 1.31, "RPBE": 1.23, "spread": "0.24 eV, or 18% of their mean size"}, "each method's limiting saddle over the plain Ni vacancy on (110), eV": {"r²SCAN": 1.3, "PBEsol": 1.19, "RPBE": 1.02}, "activation energy, with its formation, eV": {"PBEsol": 1.5}, "rates": {"r²SCAN unstable mode, i THz": 3.0, "r²SCAN Vineyard prefactor from form 1, in the fixed cell, THz": 66.0, "log10 of the passages over one such saddle each way, per second, over the number of defects in the lowest form": {"100 °C": {"r²SCAN": -6.0, "PBEsol": -3.9, "RPBE": -2.8, "spread": 3.2}, "300 °C": {"r²SCAN": 0.9, "PBEsol": 2.3, "RPBE": 3.0, "spread": 2.1}, "400 °C": {"r²SCAN": 2.8, "PBEsol": 4.0, "RPBE": 4.6, "spread": 1.8}}}, "log10 of the defect's own diffusion coefficient at 300 °C, in cm²/s": {"r²SCAN": -14.5, "PBEsol": -13.1, "RPBE": -12.4}, "log10 of δD, in cm³/s": {"100 °C": {"PBEsol": -30.1, "spread": 0.0}, "300 °C": {"PBEsol": -23.1, "spread": 0.0}, "400 °C": {"PBEsol": -21.1, "spread": 0.0}}, "limiting saddle, in r²SCAN": {"moving atoms": [{"element": "Ni", "off the straight line": 0.42, "neighbours": {"Si": "1 at 2.19, 1 at 2.24, 1 at 2.35", "Ni": "1 at 2.78"}, "Bader charge": -0.26}], "structure": {"elements, in order": "Si24Ni12Si36Ni17", "positions": [[1.9043, 1.3465, 6.5], [1.9043, 4.0396, 6.5], [0.0, 4.0396, 8.4043], [0.0, 1.3465, 8.4043], [1.9043, 6.7326, 6.5], [1.9043, 9.4257, 6.5], [0.0, 9.4257, 8.4043], [0.0, 6.7326, 8.4043], [5.7128, 1.3465, 6.5], [5.7128, 4.0396, 6.5], [3.8085, 4.0396, 8.4043], [3.8085, 1.3465, 8.4043], [5.7128, 6.7326, 6.5], [5.7128, 9.4257, 6.5], [3.8085, 9.4257, 8.4043], [3.8085, 6.7326, 8.4043], [9.5214, 1.3465, 6.5], [9.5214, 4.0396, 6.5], [7.6171, 4.0396, 8.4043], [7.6171, 1.3465, 8.4043], [9.5214, 6.7326, 6.5], [9.5214, 9.4257, 6.5], [7.6171, 9.4257, 8.4043], [7.6171, 6.7326, 8.4043], [0.0, 0.0, 6.5], [1.9043, 2.693, 8.4043], [0.0, 5.3861, 6.5], [1.9043, 8.0791, 8.4043], [3.8085, 0.0, 6.5], [5.7128, 2.693, 8.4043], [3.8085, 5.3861, 6.5], [5.7128, 8.0791, 8.4043], [7.6171, 0.0, 6.5], [9.5214, 2.693, 8.4043], [7.6171, 5.3861, 6.5], [9.5214, 8.0791, 8.4043], [1.9162, 1.3614, 10.2843], [1.8993, 4.0608, 10.2745], [0.0091, 4.0525, 12.2516], [0.0828, 1.412, 12.2095], [1.844, 1.5183, 14.1361], [1.8934, 4.0144, 14.1048], [1.8743, 6.7549, 10.3109], [1.8987, 9.4309, 10.2865], [-0.1079, 9.575, 12.4151], [-0.0365, 6.7564, 12.2384], [1.8983, 6.7773, 14.141], [1.9431, 9.2568, 14.1831], [5.7247, 1.3502, 10.3158], [5.7136, 4.0053, 10.3306], [3.8472, 4.0294, 12.2346], [3.7953, 1.3582, 12.2351], [5.4985, 1.5347, 14.3176], [5.6764, 4.0127, 14.1639], [5.7071, 6.7383, 10.3029], [5.7018, 9.422, 10.2953], [3.7484, 9.4412, 12.2281], [3.7533, 6.7544, 12.2365], [5.6556, 6.7837, 14.1619], [5.4463, 9.2397, 14.2581], [9.5262, 1.3629, 10.3231], [9.5097, 3.9958, 10.3438], [7.6329, 4.0112, 12.2951], [7.6792, 1.301, 12.2554], [7.4681, -0.104, 14.239], [9.5036, 4.0784, 14.1142], [9.5012, 6.7372, 10.2948], [9.5415, 9.4238, 10.2994], [7.5654, 9.3932, 12.1717], [7.5621, 6.7269, 12.2453], [9.4814, 6.748, 14.1266], [9.44, 9.1927, 14.1841], [0.0173, 0.0111, 10.3143], [1.9448, 2.7346, 12.0897], [-0.0281, 5.3813, 10.3089], [1.8215, 8.1279, 12.1419], [-0.0134, 5.426, 14.0407], [3.8116, 0.0089, 10.2975], [5.7479, 2.6315, 12.2002], [3.6894, 0.0236, 14.0672], [3.8073, 5.3961, 10.3085], [5.6543, 8.0965, 12.1553], [3.7789, 5.3895, 14.0197], [7.6248, -0.003, 10.2864], [9.5504, 2.654, 12.2453], [10.2968, 0.4416, 13.7607], [7.6105, 5.3632, 10.3249], [9.4761, 8.0748, 12.1351], [7.5705, 5.4202, 14.0632]]}}}, "across [-110]": "The search found no route that advances without end."}, "for reference, copper's vacancy on (111), calculated alike": {"migration barrier, eV": {"r²SCAN": 0.74, "PBEsol": 0.75, "RPBE": 0.63}, "activation energy, with its formation, eV": {"r²SCAN": 1.61, "PBEsol": 1.68, "RPBE": 1.35}}, "doubts": ["In r²SCAN the Ni vacancy on (110) forms for under 0.15 eV, so in equilibrium this face wouldn't stay as it was cut.", "Some of these results are doubtful; see the notes after them."], "notes_on_the_results": {"doubts": ["In r²SCAN the Si adatom on (110) forms for under 0.15 eV, so in equilibrium this face wouldn't stay as it was cut."]}, "run_times": ["r²SCAN relaxation of the crystal, and its stresses in each functional, in the DFT code (3 atoms): 18 s on 16 vCPUs (AMD EPYC).", "r²SCAN relaxation of the clean face in the DFT code (15 atoms): 10 s on 16 vCPUs (AMD EPYC).", "r²SCAN relaxation, 5 runs (89 to 90 atoms): 57 to 185 s each on 16 vCPUs (AMD EPYC, Intel Xeon 6975P-C).", "r²SCAN single point, with a search for lower electronic states, in the DFT code (90 atoms): 27 s on one H100.", "PBEsol single point, with a search for lower electronic states, in the DFT code (90 atoms): 13 s on one H100.", "RPBE single point, with a search for lower electronic states, in the DFT code (90 atoms): 30 s on one H100.", "r²SCAN vibrations in the DFT code (90 atoms): 44 s on one H100.", "search for forms and paths on a learned potential (89 atoms): 2,624 s on 16 vCPUs (AMD EPYC).", "r²SCAN single points on proposed structures in the DFT code, 4 runs (89 atoms): 13 to 21 s each on one H100.", "r²SCAN single points on proposed structures in the DFT code (89 atoms): 628 s on 16 vCPUs (Intel Xeon).", "r²SCAN climbing-image elastic band in the DFT code, 3 runs (89 atoms): 518 to 1,825 s each on 16 vCPUs (AMD EPYC, Intel Xeon, Intel Xeon 6975P-C).", "r²SCAN single point, with a search for lower electronic states, in the DFT code, 7 runs (89 atoms): 429 to 1,010 s each on 16 vCPUs (Intel Xeon, Intel Xeon 6975P-C, Intel Xeon Platinum 8488C).", "PBEsol single point, with a search for lower electronic states, in the DFT code, 7 runs (89 atoms): 157 to 287 s each on 16 vCPUs (AMD EPYC 9755, Intel Xeon, Intel Xeon 6975P-C, Intel Xeon Platinum 8488C).", "RPBE single point, with a search for lower electronic states, in the DFT code, 7 runs (89 atoms): 105 to 234 s each on 16 vCPUs (AMD EPYC, AMD EPYC 9R45, Intel Xeon).", "r²SCAN vibrations, for some of the atoms, in the DFT code, 8 runs (89 atoms): 144 to 166 s each on one H100."]}